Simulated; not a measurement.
{"formula": "Rb2CuPuBr6", "space_group": "C2/m", "property": "refractive index and optical absorption", "method": {"name": "r²SCAN+rVV10 by independent particles, moved to HSE06's gap, without excitons, local fields, phonons or spin–orbit coupling", "program": "dft", "known_error": "We have no test on magnets, and in our tests on 54 other crystals with direct gaps over 1.2 eV, it missed the refractive index measured below the gap by 3% on average."}, "notes": ["Spin–orbit coupling, which is left out, splits a partly filled f shell, and may change the gap and this spectrum markedly.", "The onsets share the error of HSE06's gap. We have no test on such magnets, and in our tests on four magnetic dioxides of actinides HSE06 missed the measured gap by 0.3 eV on average.", "The remaining notes are on the crystal's structure and ground state.", "r²SCAN binds monovalent Cu in halides too weakly against divalent Cu and the metal, by 0.3 to 0.5 eV for each Cu atom in our tests against measurement. So it makes the real CuCl, CuBr and CuI unstable, and halides with less Cu too stable.", "A partly filled 5f shell has several states in r²SCAN, and a calculation can end in one that is up to 0.1 eV per atom above the lowest, with another gap and another ranking of the magnetic orders. An order of the 5f electrons can distort a crystal far more here than it really does: in our tests it strained a cubic one by 3.5%.", "r²SCAN puts the filled 5f levels of plutonium too high and the empty ones too low, so the real gap may be much wider than r²SCAN's, as it was by 1.5 to 2 eV in our tests of three dioxides.", "With spin–orbit coupling a gap in r²SCAN+rVV10 is usually too narrow, so it needn't be nearer the real one than the gap without.", "r²SCAN+rVV10 can choose the wrong magnetic order, or give one to a crystal that really has none."], "caution": "The crystal's structure or ground state is in some doubt; see the notes after the results.", "structure": {"cell": {"a": 12.638, "b": 7.78, "c": 6.705, "beta": 95.39}, "sites": [["Rb", "4i", 0.3509, 0, 0.2413], ["Cu", "2a", 0, 0, 0], ["Pu", "2c", 0, 0, 0.5], ["Br", "4i", 0.1573, 0, 0.8402], ["Br", "8j", 0.1048, 0.2608, 0.2962]], "relaxed_in": "r²SCAN+rVV10", "starting_structure": "a calculated one from the Alexandria database"}, "values": {"refractive_index_at_long_wavelengths": 1.79, "electronic_permittivity": 3.21, "refractive_index_at_589_nm": 1.83, "refractive_index_at_589_nm_by_polarisation": {"nearly perpendicular to the bc plane": 1.8, "along b": 1.81, "at 9° from c": 1.88}, "birefringence_at_long_wavelengths": 0.065, "birefringence_at_589_nm": 0.085, "abbe_number": 26, "onset_of_direct_absorption_at_1_per_μm_eV": 3.13, "onset_above_band_gap_eV": 0.07, "onset_of_direct_absorption_at_10_per_μm_eV": 5.1, "direct_absorption_at_589_nm_per_μm": 0, "efficiency_of_an_ideal_solar_cell_0.5_μm_thick_by_direct_absorption_percent": 2.2}, "ground_state": {"method": "r²SCAN+rVV10", "program": "dft", "energy_above_hull_meV_per_atom": 58, "magnetic_order": "antiferromagnetic", "kind_of_order_is_decided_in_this_method": false}, "notes_on_the_results": {"notes": ["Every transition is moved up by 2.05 eV, which makes the least direct gap 3.08 eV, as in HSE06. The band gap in HSE06 is 3.05 eV, and without phonons nothing is absorbed between the two.", "The transition across r²SCAN+rVV10's least direct gap is forbidden or nearly so: its Kane energy 2|p|²/m is under 0.01 eV. No transition at that point up to 3.0 eV higher has a mean Kane energy of 1 eV.", "Some polarisation reaches 1 per μm at 3.12 eV, and at 3.41 eV all of them do, a spread of 0.30 eV. The first polarisation lies along c and the last perpendicular to the bc plane, 88° apart. In between, the strongest absorption falls back to 0.00 per μm, at 3.28 eV.", "Up to 10 eV, the mean ε₂, smoothed by 0.1 eV, has peaks of 0.50 at 3.5 eV, 1.4 at 6.0 eV and 3.9 at 8.3 eV.", "The mean indices, the absorption, its onsets and the efficiency are from n and k averaged over the three principal polarisations, whose permittivities are the eigenvalues of the complex tensor. The electronic permittivity is the mean of those eigenvalues in the static limit, and so needn't be the mean index squared.", "Sunlight (AM1.5G) offers 1.6 mA/cm² above the band gap of 3.05 eV, of which a film 500 nm thick on a mirror, with no reflection at its front, absorbs 0.9. With only the radiative loss of a perfect absorber with that gap, a film's efficiency would be 2.2%. That is as uncertain as the absorption near the edge.", "The shift exceeds the gap that it corrects, so the strength of the absorption near the edge is uncertain. Where that absorption is strong, the index is uncertain too, even at long wavelengths. A first run for the spectrum, which isn't listed, settled in another electronic state. It was repeated from the ground state's saved density, and its time includes finding that density again. That density is from an SCF without the optical output, with a smearing of 0.05 eV, starting moments of up to 4.79 μB (the ground state's reach 4.79) and the setting mixing: {negative_modes: turned}. The listed iterations are the optical run's alone. In a magnet one shift for all transitions is crude, and those within an ion's own shell, which colour many such crystals, are missing. With Pu, spin–orbit coupling could lower the edge by anything from almost nothing to about 1.2 eV, and no value from this spectrum is corrected for that. If p, d or f levels of Pu form a band edge, spin–orbit coupling mixes them, which can brighten a weak or forbidden transition, though not one that parity forbids, and can shrink the spread between polarisations. r²SCAN+rVV10 misplaces the f levels of Pu, so the transitions from or to them are unreliable.", "The remaining notes are on the crystal's structure and ground state.", "The crystal's relaxation began in space group P-3m1 with 10 atoms in the primitive cell, and didn't keep that symmetry.", "The ground state's moments on plutonium are the spins alone, without the orbital moments that spin–orbit coupling brings. The real moments on plutonium, and their order, may be quite different, or they may vanish.", "The magnetic order is undecided, since the lowest states are too close to rank with confidence."]}, "run_times": {"this_property": ["HSE06 single point with band energies, 2 runs (20 atoms, 12 k-points, bands at 7 k-points, spin-polarised): 5.3 to 5.7 min each on 32 vCPUs (AMD EPYC).", "PBEsol+U single point, 2 runs (20 atoms, 4 k-points, spin-polarised): 9 to 17 s each on 4 vCPUs (AMD EPYC).", "PBEsol+U search for the lowest filling of the orbitals (20 atoms, 4 k-points, spin-polarised, light settings): 37 s on 4 vCPUs (AMD EPYC).", "r²SCAN+rVV10 single point with independent-particle optics, 2 runs (20 atoms, 72 k-points, spin-polarised): 4.4 min (1 k-point for the optics, 57 empty bands) and 30 min (137 empty bands, k·p interpolation between the k-points) on 16 vCPUs (Intel Xeon).", "Together these used 15 vCPU-hours."]}}